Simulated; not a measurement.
{"formula": "Hf2AsP", "space_group": "P6_3/mmc", "property": "Bader charges", "method": {"name": "r²SCAN, with Bader's analysis of the density", "program": "our DFT code", "known_error": "In our tests on over 100 crystals, our DFT code's and VASP's mean charges of an element differed by 0.01 e in the median, and by about 0.3 e at most, in perchlorates, where our DFT code's match a calculation with all the electrons."}, "notes": ["A Bader charge is not an oxidation state: in a salt it's usually smaller, and in an alloy it also counts how the atoms share the space.", "Our own script averages the atoms' charges, and gives any maximum of the density on a bond between two like atoms of a non-metal or metalloid to those atoms.", "Electrons between the atoms, as in an electride, count as an atom's unless the density has a maximum there.", "The values leave out spin–orbit coupling."], "structure": {"cell": {"a": 3.716, "c": 12.517}, "sites": [["Hf", "4f", "1/3", "2/3", 0.6118], ["As", "2c", "1/3", "2/3", 0.25], ["P", "2a", 0, 0, 0]], "relaxed_in": "r²SCAN", "starting_structure": "a calculated one from the Alexandria database"}, "values": {"mean_charges_e": {"Hf": 1.73, "As": -1.52, "P": -1.94}, "mean_basin_volumes_Å3": {"Hf": 13.6, "As": 25.2, "P": 22.4}}, "ground_state": {"method": "r²SCAN", "program": "our DFT code", "energy_above_hull_meV_per_atom": 0, "magnetic_order": "none"}, "run_times": {"this_property": ["Our DFT code, r²SCAN single point with Bader charges (8 atoms, 676 k-points): 26 s on 4 vCPUs (AMD EPYC)."]}}